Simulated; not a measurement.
{"title": "The residual resistivity of Ir (fcc) with Ar on sites of Ir, 2.9 for each 100 of all its sites", "composition, at.%": {"Ir": 97.1, "Ar": 2.9}, "the perfect crystal": "Ir (fcc), Fm-3m (225)", "series": ["The residual resistivity of Ir (fcc) with Ar on sites of Ir", "The residual resistivity of Ir (fcc) with defects, about 3 for each 100 of all the crystal's sites", "The residual resistivity of metals with Ar on sites of the host, about 3 for each 100 of all the crystal's sites"], "method": "The Kubo–Greenwood formula, summed by our own script on the levels and velocities of plane-wave PAW DFT in VASP 6.6.1, in r²SCAN, PBEsol and LDA, all on structures that PBEsol relaxed at 400 eV on 2×2×2 k-points. Each method has one self-consistent run on each cell, on 8 other inequivalent k-points, at 400 eV, with a Gaussian smearing of 0.1 eV and the PBE PAW datasets Ar and Ir. The runs have no spin, and no moments were tried. A periodic cell conducts perfectly by itself, so each one's conductivity, as a mean over directions, was summed with an added scattering rate η of 0.1 to 0.5 eV (a Lorentzian's half width), and fitted to 1/(ρ + aη) + cη. The result is the cells' mean ρ, and the extrapolation is our own. The atoms are at rest, so it leaves out phonons, as well as grain boundaries, surfaces, spin–orbit coupling and localisation beyond the cell.", "structures found by": "Three supercells of different shapes each had 208 Ir sites. In each, 6 random Ir atoms were replaced by Ar. Each cell was shaken and relaxed on the learned potential PET-MAD, and PBEsol then relaxed its atoms and its cell. The disorder is frozen in, and wasn't annealed. We didn't calculate whether the crystal would hold so much, or would hold it in this form, so a real film may instead have other defects, clusters or a second phase.", "our tests": "We compared about 680 of our results with about 3 defects for each 100 sites, in PBEsol, with the dilute limit by another method and program, which they needn't match exactly. In hosts with ample carriers, about 530 defects with no spin gave a median of 0.99 times that limit, with four fifths between 0.78 and 1.22 times, and all between 0.3 and 2.5. Another 70 weak scatterers, whose limit is under 5 µΩ·cm, gave 0.8 to 2.3 times, and 34 that were run with spin 0.2 to 1.9. In semimetals and other hosts with few carriers, 46 gave 0.1 to 3.3 times. That leaves out the cases that we call unresolved and ten whose guests lay in another place, and no larger amount was compared. The functionals share these errors, so their spread is no bound on them.", "lab check": "This method narrowly passed its lab check on crystals. r²SCAN (or PBEsol, for three with moments) was off by a factor of 1.32 on average, where our limit for passing is 1.35, against the measured residual resistivities of 21 crystals with 2 to 26% of vacancies or solutes. It gave 0.6 to 1.3 times the measured value, but 3.5 times for one nitride whose perfect crystal is unstable. It put in the right order all ten pairs that differ only in amount, and whose measured values differ by over 20%. None had interstitials or exchanged atoms, and none was of NiAl, TiN, Ru, Mo, Rh or Ir.", "results": {"r²SCAN": {"the residual resistivity, in µΩ·cm": 15.7, "the same from each cell alone, µΩ·cm": [14.8, 15.8, 16.7], "the same from η of 0.2 to 0.6 eV, µΩ·cm": 16.3, "the same for the perfect crystal, which should give zero, µΩ·cm": 0.1, "states at the Fermi level, per eV and atom": 0.87, "the perfect crystal's states there": 0.81}, "PBEsol": {"the residual resistivity, in µΩ·cm": 15.7, "the same from each cell alone, µΩ·cm": [14.7, 15.8, 16.6], "the same from η of 0.2 to 0.6 eV, µΩ·cm": 16.3, "the same for the perfect crystal, which should give zero, µΩ·cm": 0.1, "states at the Fermi level, per eV and atom": 0.92, "the perfect crystal's states there": 0.84}, "LDA": {"the residual resistivity, in µΩ·cm": 15.5, "the same from each cell alone, µΩ·cm": [14.6, 15.6, 16.4], "the same from η of 0.2 to 0.6 eV, µΩ·cm": 16.2, "the same for the perfect crystal, which should give zero, µΩ·cm": 0.1, "states at the Fermi level, per eV and atom": 0.91, "the perfect crystal's states there": 0.84}}, "the methods' range, as % of their mean": 1, "the resistivity over the number of defects for each 100 of all the sites, µΩ·cm": {"r²SCAN": 5.4, "PBEsol": 5.4, "LDA": 5.4}, "each element's rough share of the states at the Fermi level within the atoms' spheres, in r²SCAN, %": {"Ir": 99, "Ar": 1}, "the relaxed cells, in PBEsol": {"density, g/cm³": 21.9, "the perfect crystal's density, g/cm³": 22.6, "swelling over the perfect crystal with as many sites, % by volume (unsure by 0.5 points or more)": 1.1, "the largest principal strain of any cell against the perfect crystal, at equal volumes, % (unsure by up to 2 points)": 0.1, "rms move of the atoms from their sites, Å": 0.05, "shortest and typical distance from an atom of the first element to the nearest of the second, Å": {"Ar–Ar": [2.52, 4.49], "Ar–Ir": [2.69, 2.74], "Ir–Ir": [2.57, 2.67]}}, "the first cell": {"vectors, Å": [[3.857, -9.621, 9.62], [3.848, -7.697, -11.541], [13.472, 5.767, 0.005]], "atoms, Å": [["Ar", 15.38, 0.01, -3.87], ["Ar", 11.61, -7.61, 7.64], ["Ar", 3.83, -1.87, -1.78], ["Ar", 11.61, 1.93, 2.01], ["Ar", 3.92, -0.06, 0.0], ["Ar", 3.82, -1.87, 1.79], ["Ir", 17.37, -3.79, -9.57], ["Ir", 17.38, -5.79, -7.61], ["Ir", 17.33, -7.71, -5.75], ["Ir", 15.4, -11.56, -3.84], ["Ir", 17.32, -9.62, -3.83], ["Ir", 19.25, -7.71, -3.83], ["Ir", 15.41, -13.41, -1.85], ["Ir", 17.32, -11.54, -1.91], ["Ir", 19.24, -9.61, -1.91], ["Ir", 11.61, -5.76, -9.64], ["Ir", 13.44, -3.8, -9.6], ["Ir", 15.39, -1.94, -9.61], ["Ir", 9.65, -9.63, -7.65], ["Ir", 11.57, -7.7, -7.66], ["Ir", 13.43, -5.78, -7.63], ["Ir", 15.39, -3.8, -7.63], ["Ir", 9.62, -11.55, -5.77], ["Ir", 11.56, -9.62, -5.75], ["Ir", 13.47, -7.7, -5.75], ["Ir", 15.39, -5.79, -5.78], ["Ir", 17.32, -3.86, -5.74], ["Ir", 9.63, -13.46, -3.84], ["Ir", 11.54, -11.53, -3.84], ["Ir", 13.47, -9.63, -3.84], ["Ir", 15.4, -7.7, -3.83], ["Ir", 17.32, -5.78, -3.83], ["Ir", 9.59, -15.34, -1.92], ["Ir", 11.55, -13.5, -1.91], ["Ir", 13.47, -11.54, -1.92], ["Ir", 15.4, -9.62, -1.92], ["Ir", 17.32, -7.7, -1.91], ["Ir", 15.4, -11.52, 0.02], ["Ir", 17.34, -9.62, 0.01], ["Ir", 19.25, -7.7, 0.01], ["Ir", 5.66, -7.62, -9.55], ["Ir", 7.69, -5.73, -9.55], ["Ir", 9.62, -3.84, -9.6], ["Ir", 5.75, -9.62, -7.64], ["Ir", 7.71, -7.64, -7.66], ["Ir", 9.64, -5.76, -7.68], ["Ir", 11.55, -3.85, -7.68], ["Ir", 13.47, -1.92, -7.69], ["Ir", 15.39, 0.01, -7.66], ["Ir", 5.78, -11.55, -5.75], ["Ir", 7.71, -9.62, -5.8], ["Ir", 9.62, -7.7, -5.76], ["Ir", 11.54, -5.78, -5.75], ["Ir", 13.47, -3.86, -5.76], ["Ir", 15.39, -1.97, -5.8], ["Ir", 7.69, -11.54, -3.85], ["Ir", 9.63, -9.63, -3.84], ["Ir", 11.55, -7.71, -3.83], ["Ir", 13.48, -5.78, -3.84], ["Ir", 15.4, -3.83, -3.84], ["Ir", 7.7, -13.45, -1.92], ["Ir", 9.63, -11.54, -1.92], ["Ir", 11.55, -9.62, -1.91], ["Ir", 13.47, -7.7, -1.92], ["Ir", 15.4, -5.78, -1.92], ["Ir", 17.33, -3.86, -1.91], ["Ir", 7.68, -15.36, 0.01], ["Ir", 9.63, -13.46, 0.01], ["Ir", 11.56, -11.54, 0.0], ["Ir", 13.49, -9.63, 0.01], ["Ir", 15.4, -7.7, 0.0], ["Ir", 17.33, -5.78, 0.0], ["Ir", 13.48, -11.54, 1.94], ["Ir", 15.4, -9.63, 1.9], ["Ir", 17.31, -7.69, 1.92], ["Ir", 3.83, -7.67, -7.66], ["Ir", 5.79, -5.75, -7.69], ["Ir", 7.71, -3.83, -7.68], ["Ir", 5.78, -7.7, -5.76], ["Ir", 7.7, -5.77, -5.75], ["Ir", 9.63, -3.85, -5.77], ["Ir", 11.55, -1.93, -5.77], ["Ir", 13.41, 0.0, -5.82], ["Ir", 5.79, -9.64, -3.84], ["Ir", 7.7, -7.71, -3.85], ["Ir", 9.65, -5.78, -3.85], ["Ir", 11.54, -3.86, -3.84], ["Ir", 13.42, -1.99, -3.84], ["Ir", 5.79, -11.56, -1.92], ["Ir", 7.71, -9.63, -1.92], ["Ir", 9.62, -7.7, -1.92], ["Ir", 11.55, -5.79, -1.92], ["Ir", 13.47, -3.87, -1.92], ["Ir", 15.39, -1.99, -1.88], ["Ir", 7.71, -11.54, 0.0], ["Ir", 9.64, -9.63, 0.0], ["Ir", 11.56, -7.71, 0.0], ["Ir", 13.47, -5.78, 0.0], ["Ir", 15.4, -3.87, 0.01], ["Ir", 7.7, -13.46, 1.93], ["Ir", 9.62, -11.54, 1.93], ["Ir", 11.55, -9.62, 1.92], ["Ir", 13.47, -7.7, 1.92], ["Ir", 15.4, -5.77, 1.92], ["Ir", 17.32, -3.84, 1.92], ["Ir", 13.48, -9.62, 3.84], ["Ir", 15.4, -7.7, 3.83], ["Ir", 17.31, -5.77, 3.83], ["Ir", 3.91, -5.77, -5.81], ["Ir", 5.78, -3.84, -5.77], ["Ir", 7.71, -1.94, -5.8], ["Ir", 3.9, -7.74, -3.83], ["Ir", 5.75, -5.78, -3.86], ["Ir", 7.71, -3.87, -3.86], ["Ir", 9.63, -1.94, -3.85], ["Ir", 11.57, -0.02, -3.86], ["Ir", 13.4, 1.97, -3.86], ["Ir", 5.79, -7.71, -1.92], ["Ir", 7.72, -5.81, -1.92], ["Ir", 9.62, -3.87, -1.93], ["Ir", 11.55, -1.96, -1.92], ["Ir", 13.41, -0.04, -1.88], ["Ir", 5.78, -9.63, 0.01], ["Ir", 7.71, -7.72, 0.0], ["Ir", 9.64, -5.79, 0.0], ["Ir", 11.54, -3.87, 0.0], ["Ir", 13.46, -1.96, 0.01], ["Ir", 15.38, -0.04, -0.03], ["Ir", 5.78, -11.53, 1.91], ["Ir", 7.7, -9.63, 1.92], ["Ir", 9.63, -7.7, 1.92], ["Ir", 11.56, -5.78, 1.92], ["Ir", 13.47, -3.86, 1.92], ["Ir", 15.41, -1.95, 1.93], ["Ir", 7.71, -11.54, 3.88], ["Ir", 9.63, -9.62, 3.84], ["Ir", 11.56, -7.7, 3.87], ["Ir", 13.47, -5.77, 3.83], ["Ir", 15.4, -3.85, 3.85], ["Ir", 13.54, -7.7, 5.71], ["Ir", 15.39, -5.76, 5.77], ["Ir", 17.31, -3.85, 5.75], ["Ir", 5.78, -13.41, 3.79], ["Ir", 3.88, -3.83, -3.86], ["Ir", 5.81, -1.93, -3.89], ["Ir", 7.72, -0.06, -3.91], ["Ir", 3.91, -5.77, -1.88], ["Ir", 5.84, -3.91, -1.92], ["Ir", 7.7, -1.9, -1.95], ["Ir", 9.67, -0.06, -1.93], ["Ir", 11.49, 1.92, -1.9], ["Ir", 13.47, 3.84, -1.95], ["Ir", 3.86, -7.71, 0.0], ["Ir", 5.8, -5.8, 0.01], ["Ir", 7.75, -3.91, 0.0], ["Ir", 9.62, -1.95, 0.0], ["Ir", 11.53, -0.06, -0.03], ["Ir", 13.45, 1.87, -0.05], ["Ir", 5.78, -7.71, 1.93], ["Ir", 7.71, -5.81, 1.92], ["Ir", 9.63, -3.86, 1.93], ["Ir", 11.55, -1.91, 1.94], ["Ir", 13.51, -0.09, 1.93], ["Ir", 5.77, -9.62, 3.84], ["Ir", 7.7, -7.69, 3.83], ["Ir", 9.63, -5.77, 3.84], ["Ir", 11.55, -3.84, 3.84], ["Ir", 13.47, -1.94, 3.86], ["Ir", 15.4, -0.02, 3.86], ["Ir", 5.74, -11.58, 5.72], ["Ir", 7.69, -9.57, 5.74], ["Ir", 9.58, -7.68, 5.71], ["Ir", 11.55, -5.71, 5.7], ["Ir", 13.49, -3.85, 5.77], ["Ir", 15.4, -1.93, 5.78], ["Ir", 13.53, -5.71, 7.7], ["Ir", 15.4, -3.83, 7.69], ["Ir", 1.88, -3.87, -1.91], ["Ir", 5.9, 0.06, -2.02], ["Ir", 3.86, -3.99, 0.02], ["Ir", 5.98, -2.04, 0.0], ["Ir", 7.68, -0.03, 0.04], ["Ir", 9.66, 1.92, 0.04], ["Ir", 11.55, 3.9, -0.04], ["Ir", 3.84, -5.77, 1.94], ["Ir", 5.83, -3.9, 1.94], ["Ir", 7.69, -1.95, 1.96], ["Ir", 9.59, -0.05, 1.92], ["Ir", 3.85, -7.69, 3.84], ["Ir", 5.77, -5.78, 3.85], ["Ir", 7.71, -3.86, 3.86], ["Ir", 9.62, -1.94, 3.86], ["Ir", 11.54, -0.07, 3.92], ["Ir", 5.77, -7.69, 5.77], ["Ir", 7.69, -5.75, 5.76], ["Ir", 9.63, -3.85, 5.78], ["Ir", 11.55, -1.94, 5.8], ["Ir", 5.66, -9.55, 7.64], ["Ir", 7.73, -7.66, 7.63], ["Ir", 9.57, -5.71, 7.7], ["Ir", 1.7, -1.99, -0.01], ["Ir", 5.8, 1.97, 0.03], ["Ir", 1.83, -3.91, 1.93], ["Ir", 5.91, 0.06, 2.01], ["Ir", 3.85, -3.89, 3.89], ["Ir", 3.85, -5.78, 5.78], ["Ir", 3.83, -7.67, 7.69], ["Ir", 7.72, -17.28, -1.91]]}, "run_times": ["relaxations with the learned potential PET-MAD, and not DFT, 4 runs (208 atoms): 32 to 40 s each on 4 vCPUs (AMD EPYC).", "PBEsol relaxation, in VASP, 4 runs (208 atoms): 1,807 to 6,946 s each on 32 vCPUs (AMD EPYC).", "r²SCAN single point with optical matrix elements, in VASP, 6 runs (208 atoms): 3,081 to 7,941 s each on 32 vCPUs (AMD EPYC, Intel Xeon).", "PBEsol single point with optical matrix elements, in VASP, 6 runs (208 atoms): 2,370 to 6,881 s each on 32 vCPUs (AMD EPYC, Intel Xeon).", "LDA single point with optical matrix elements, in VASP, 6 runs (208 atoms): 1,721 to 5,520 s each on 32 vCPUs (AMD EPYC, Intel Xeon)."]}